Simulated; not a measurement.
{"formula": "RbCaCoBr5", "space_group": "C2/c", "property": "effective masses", "method": {"name": "r²SCAN+U+rVV10 without spin–orbit coupling or phonons, as the bare bands' conductivity masses, averaged over each edge's carriers at 300 K", "program": "The DFT code and BoltzTraP2 26.3.1"}, "notes": ["A carrier's mass is the harmonic mean over directions.", "The distance to the next band is the least at one k-point, among the states within 0.1 eV of the edge.", "The moments are held in their order, which a real crystal may have lost at 300 K. Another order, even of nearly the same energy, can halve or double a heavy mass.", "Values are capped at 50 mₑ. A heavier mass is only rough, and the interpolation's noise can make it far too light.", "These masses can depend strongly on the U, and with the same U two codes differed by a quarter in one of our tests. Real carriers in such a crystal may hop as small polarons, which are left out.", "The remaining notes are on the crystal's structure and ground state.", "In our tests on five chlorides and bromides, the gap in r²SCAN with a U was up to 1.5 eV too narrow.", "r²SCAN+U+rVV10 can choose the wrong magnetic order, or give one to a crystal that really has none."], "caution": "Some of these results are doubtful; see the notes after them.", "values": {"electron_mass_mₑ": "over 50", "electron_masses_by_direction_mₑ": {"at 11° from the normal to the ab plane": 47, "at 11° from a": "over 50", "along b": "over 50"}, "electron_density_of_states_mass_mₑ": 23, "effective_density_of_conduction_states_at_300_K_per_cm3": 2.8e+21, "distance_to_the_next_conduction_band_of_its_spin_eV": 0.0, "hole_mass_mₑ": 8.9, "hole_masses_by_direction_mₑ": {"at 5° from the normal to the bc plane": 5.5, "along b": 13, "at 5° from c": 13}, "hole_density_of_states_mass_mₑ": 11, "effective_density_of_valence_states_at_300_K_per_cm3": 9.6e+20, "distance_to_the_next_valence_band_of_its_spin_eV": 0.0}, "structure": {"cell": {"a": 9.349, "b": 12.505, "c": 10.083, "beta": 112.9}, "sites": [["Rb", "4e", 0, 0.3532, 0.25], ["Ca", "4a", 0, 0, 0], ["Co", "4e", 0, 0.6843, 0.25], ["Br", "4e", 0, 0.0891, 0.25], ["Br", "8f", 0.1206, 0.2101, 0.6211], ["Br", "8f", 0.1807, 0.4251, 0.9429]], "relaxed_in": "r²SCAN+U+rVV10 (U = 2.3 eV on Co)", "starting_structure": "a calculated one from the Alexandria database"}, "ground_state": {"method": "r²SCAN+U+rVV10", "program": "dft", "energy_above_hull_meV_per_atom": 45, "magnetic_order": "antiferromagnetic", "kind_of_order_is_decided_in_this_method": false}, "notes_on_the_results": {"notes": ["Electrons: 46.6 mₑ at 11° from the normal to the ab plane, 70 at 11° from a and 96 along b, with a harmonic mean of 65. Their density-of-states mass, with all bands and valleys, is 22.9 mₑ. At the edge's own wavevector, the next band of its spin lies 0.02 eV higher. Among the states within 0.1 eV of the edge, that vertical distance falls to zero.", "The magnetic cell is twice as large as the crystal's primitive cell. That folds the bands, so the next band can be the same one, brought from another wavevector.", "The remaining notes are on the crystal's structure and ground state.", "The magnetic order is undecided, since the lowest states are too close to rank with confidence.", "The gap depends on the order: in r²SCAN+U+rVV10 and on the same k-points, another state, with a net moment of 3.0 μB per formula unit, has a gap that is 0.16 eV narrower."], "on_the_method": {"known_error": "We have no test on magnets or on bands as narrow as its electrons' and holes', whose masses depend strongly on the functional and the U, and whose real carriers often hop as small polarons."}}, "run_times": {"this_property": ["r²SCAN+U+rVV10 single point with band energies, 8 runs (32 atoms, 48 k-points, spin-polarised): from 96 s (bands at 20 k-points) to 7.4 min (bands at 146 k-points) on 16 vCPUs (Intel Xeon), summing to 35 min.", "BoltzTraP2, band interpolation and Boltzmann transport (32 atoms, 46 bands, 415 irreducible k-points): 13 s on 4 vCPUs (Intel Xeon).", "Together these used 9.4 vCPU-hours."]}}